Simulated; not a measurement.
{"formula": "Y2CuSb", "space_group": "Amm2", "property": "electric field gradients and quadrupole couplings", "method": {"name": "r²SCAN", "program": "dft", "known_error": "In our tests on 74 crystals, none a known magnet or with a U, 83 quadrupole couplings lay typically 10% from the measured ones, but small ones can be far off, and in four salts with nearly degenerate d orbitals Fe's Mössbauer splittings were mostly 1.6 to 3 times too large."}, "notes": ["The gradients are for atoms at rest. Vzz is the tensor's principal value of largest size. A coupling is the size of eQVzz/h, for the isotope's tabulated quadrupole moment Q (Stone, IAEA, INDC(NDS)-0833, 2021). A site's number counts its element's sites in the structure's order.", "Spin–orbit coupling is left out, which can move the gradients at and beside Sb. In our tests it moved some heavy elements' by next to nothing, and Bi's in Bi₂Se₃ by over half.", "The gradients are those of the magnetic state, whose order, uneven filling of the orbitals or slight distortion can give a site a gradient or an asymmetry that the structure's symmetry forbids. Where it makes a site's atoms differ, the largest is given. An NQR line leaves out the hyperfine field of that order, which would split it.", "The remaining notes are on the crystal's structure and ground state.", "r²SCAN can give a metal moments that are too large, or that the real one lacks, and can choose the wrong order."], "caution": "Some of these results are doubtful; see the notes after them.", "structure": {"cell": {"a": 4.182, "b": 4.192, "c": 11.229}, "sites": [["Y", "2a", 0, 0, 0], ["Y", "2b", 0.5, 0, 0.2946], ["Cu", "2a", 0, 0, 0.7366], ["Sb", "2b", 0.5, 0, 0.5809]], "relaxed_in": "r²SCAN", "starting_structure": "a calculated one from the Alexandria database"}, "values": {"sites": {"Y1": {"Vzz_1e21_V_per_m2": -2.68, "asymmetry": 0.06}, "Y2": {"Vzz_1e21_V_per_m2": 3.14, "asymmetry": 0.9}, "Cu": {"Vzz_1e21_V_per_m2": -2.04, "asymmetry": 0.59, "Vzz_axis": "along c (towards a neighbouring Y)", "isotope": "63Cu", "quadrupole_coupling_size_MHz": 10.9, "highest_NQR_line_MHz": 5.75}, "Sb": {"Vzz_1e21_V_per_m2": -7.59, "asymmetry": 0.34, "isotope": "121Sb", "quadrupole_coupling_size_MHz": 99.7, "highest_NQR_line_MHz": 29.3}}}, "ground_state": {"method": "r²SCAN", "program": "dft", "energy_above_hull_meV_per_atom": 53, "magnetic_order": "antiferromagnetic"}, "notes_on_the_results": {"notes": ["By Löwdin's projections, Cu's d orbitals hold 9.71 electrons, and dxy + dx²−y² − (dxz + dyz)/2 − dz² is +0.01, with z along the axis of Vzz. These counts move charge from anions to cations, so they compare only between sites with like neighbours, and to about 0.03 electron. A positive imbalance makes Vzz more positive, but uneven p orbitals, which aren't counted, often outweigh it.", "At Y1, Y2 and Sb, a coarser mesh of k-points may change the gradient by up to a quarter, or by 0.04 × 10²¹ V/m² where it is small.", "Where the asymmetry is near 1, Vzz's sign and axis say little."]}, "run_times": {"this_property": ["r²SCAN single point with electric field gradients, 2 runs (8 atoms, spin-polarised): 48 s (968 k-points) and 85 s (1,960 k-points) on 16 vCPUs (AMD EPYC).", "r²SCAN single point (8 atoms, 1,080 k-points, spin-polarised): 80 s on 16 vCPUs (AMD EPYC).", "Together these used 57 vCPU-minutes."]}}